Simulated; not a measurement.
{"formula": "Cu2FeF6", "space_group": "P2_1/c", "property": "a calculation that gave no result", "of": {"calculation": "the electrons' response", "settings": {"functional": "hse06"}}, "method": {"name": "the electrons' response in HSE06, for the crystal as relaxed in r²SCAN+U (U = 2.5 eV on Fe)", "program": "dft"}, "notes": ["The remaining notes are on the crystal's structure and ground state.", "r²SCAN+U can choose the wrong magnetic order, or give one to a crystal that really has none.", "With a U, an order of the d orbitals can distort a crystal far more than it really does."], "caution": "The crystal's structure or ground state is in some doubt; see the notes after the results.", "structure": {"cell": {"a": 5.726, "b": 4.566, "c": 10.133, "beta": 123.42}, "sites": [["Cu", "4e", 0.3225, 0.0026, 0.8209], ["Fe", "2a", 0, 0, 0], ["F", "4e", 0.0245, 0.7425, 0.1657], ["F", "4e", 0.318, 0.2483, 0.1711], ["F", "4e", 0.3373, 0.6898, 0.4992]], "relaxed_in": "r²SCAN+U (U = 2.5 eV on Fe)", "starting_structure": "a calculated one from the Alexandria database"}, "ground_state": {"method": "r²SCAN+U", "program": "dft", "energy_above_hull_meV_per_atom": 60, "magnetic_order": "antiferromagnetic", "kind_of_order_is_decided_in_this_method": false}, "notes_on_the_results": {"notes": ["It was stopped before it finished.", "The remaining notes are on the crystal's structure and ground state.", "The crystal's relaxation began in space group Pnnm with 18 atoms in the primitive cell, and didn't keep that symmetry.", "The magnetic order is undecided, since the lowest states are too close to rank with confidence.", "The gap depends on the order: in r²SCAN+U and on the same k-points, another state, with a net moment of 6.0 μB per formula unit, has a gap that is 0.07 eV narrower.", "The crystal has moments on Cu, which has no U, and in our tests on such compounds the gap in r²SCAN+U was typically a third of HSE06's."]}, "run_times": {"this_calculation": ["HSE06 single point, unfinished (72 atoms, 15 k-points, spin-polarised): 7.5 h on 16 vCPUs (AMD EPYC)."]}}